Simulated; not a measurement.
{"formula": "GaAlAs2", "space_group": "R3m", "property": "point defect", "of": {"defect": "Si on Al's site"}, "method": {"name": "r²SCAN supercell at one k-point, searched from several starting structures in PBEsol, corrected for its size, and set against HSE06's band edges", "program": "VASP 6.6.1, with our DFT code for the band edges and the permittivity, and pydefect 0.10.1 for the correction", "known_error": "Twenty donors' levels were 0.15 eV from measured ones on average, but the seven deeper than 0.1 eV were 0.4 off and the worst 1.4; formation energies were 0.5 eV off for Schottky and Frenkel pairs, nearly all in halides, and a like calculation of neutral oxygen vacancies was 0.8 eV off."}, "notes": ["Charges from +1 to −3 were calculated, in a supercell of 48 atoms whose images lie 10.6 Å apart. There, at one mean-value k-point, away from Γ, VASP relaxed 17 defect structures with PBEsol, and then, with r²SCAN, the best at each charge that the defect held. A relaxation stops, often at its first step in the second functional, once it is predicted to gain under 4 meV more in the first or 8 meV in the second, and that gain is counted. One that runs out of steps may have up to 50 meV left. The size correction (after Kumagai and Oba) uses a static permittivity of 11.7 to 11.8 by axis.", "Only the nearest neighbours are listed, so longer bonds may be left out.", "The remaining notes are on the crystal's structure and ground state.", "The gap in r²SCAN is typically 20 to 30% too narrow, by our tests."], "caution": "Some of these results are doubtful; see the notes after them.", "values": {"host_band_gap_eV": 1.72, "stable_charges": [1, 0], "transition_levels": [{"charges": "+1/0", "above_valence_band_eV": 1.7, "below_conduction_band_eV": 0.01, "kind": "shallow donor"}], "formation_energy_with_fermi_level_at_valence_band_top_eV": {"+1": -0.53, "0": 1.18, "-1": 3.37}, "formation_energy_with_fermi_level_in_mid_gap_eV": 0.33, "growth_for_these_energies": {"favours_the_defect": "most", "chemical_potentials_from_elements_at_0_K_eV": {"Si": 0.0, "Al": -1.0}, "in_equilibrium_with": ["solid GaAs from the Materials Project", "solid SiAs (structure by analogy)"]}}, "structure": {"cell": {"a": 4.012, "c": 19.652}, "sites": [["Ga", "3a", 0, 0, 0], ["Al", "3a", 0, 0, 0.4995], ["As", "3a", 0, 0, 0.125], ["As", "3a", 0, 0, 0.6247]], "relaxed_in": "r²SCAN", "starting_structure": "a calculated one from the Materials Project"}, "ground_state": {"method": "r²SCAN", "program": "our DFT code", "energy_above_hull_meV_per_atom": 3, "magnetic_order": "none"}, "notes_on_the_results": {"notes": ["Aligned by the mean electrostatic potential, HSE06's valence-band top lies 0.20 eV below r²SCAN's, and its conduction-band bottom 0.19 eV above r²SCAN's, whose gap is 1.32 eV with the supercell's settings. Unless it is said below, a deep level stays put while those edges move, so its depth changes by that edge's shift.", "The level (+1/0) is shallow: no deeper state of its electron was found by a search that began in PBEsol, and a hydrogen-like model with a calculated band mass of 0.11 free-electron masses binds it by roughly 0.011 eV. No negative state was found to be stable in the gap (though the crossing (+1/−1) lies only 0.23 eV inside the conduction band).", "At a charge of +1, it has 4 As at 2.40 Å, where Al had 4 As at 2.45 Å.", "At a charge of −1 it or the atoms near it can rearrange, but the best such structure that was found misses being stable by 0.47 eV where it comes nearest: it has 3 As at 2.41 Å and 2 Al at 2.89 to 2.94 Å, where Al had 4 As at 2.45 Å (of which 1 As is now 3.62 Å away), and lies 1.4 Å off the site.", "These energies put the crystal 3 meV per atom above its competing phases of other formulas, which is within the functional's error, so it is taken as level with them, which narrows the chemical potentials' range or fixes them.", "With the Fermi level at the valence-band top, the formation energy is 6.08 eV at a charge of −2 and 9.06 eV at −3. By these runs those charges are never stable, and in a larger cell the defect may not keep them.", "With the Fermi level less than 0.53 eV above the valence-band top its energy is below zero, so it would form until it had pushed the Fermi level back."]}, "run_times": {"this_property": ["Our DFT code, r²SCAN single point (4 atoms, 108 k-points): 4 s on 4 vCPUs (AMD EPYC).", "Our DFT code, HSE06 single point with band energies (4 atoms, 196 k-points, bands at 1 k-point): 27 s on 16 vCPUs (AMD EPYC).", "Our DFT code, r²SCAN single point with band energies (4 atoms, 196 k-points, bands at 4 k-points): 8 s on 4 vCPUs (AMD EPYC).", "Our DFT code, r²SCAN DFPT Γ-point phonons, permittivity and Born charges with their ground state (4 atoms, 256 k-points, 864-point k-mesh for the density and further k-points of its own for the field's response): 47 s on 4 vCPUs (AMD EPYC 9R45).", "pydefect, finite-size charge corrections, 18 runs: 1 to 3 s each on 4 vCPUs, summing to 37 s.", "Its runs, timed or not, include those on the perfect crystal, and any on an element, but not those behind its hull of competing phases."]}}